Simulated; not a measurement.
{"step": "MoO2Cl2* → MoOCl2* + O*", "covered_by": "H*, 9 in the cell, or 7.3 a nm²", "face": "tetragonal MoSi₂(112)", "about": "Part of a network of reactions for the thermal atomic layer deposition of MoSi2 on itself. The slab was cut from the crystal at rev-vdW-DF2's lattice (a = 3.215, c = 7.867 Å), and is 8.3 Å thick, with its lowest 57% of atoms held and Si outermost. In rev-vdW-DF2 it had the lowest surface energy of 19 endings of 9 low-index faces that aren't polar, each in its smallest cell, at chemical potentials midway between those of the film's equilibria with its two neighbouring solids. In rev-vdW-DF2's tests of this slab with Cl, CO and an adatom, a finer k-mesh than the energies' moved an energy of adsorption by up to 0.02 eV (1.8%), a wider cell (where the site was the same) by 0.03 eV (2.3%), and more held layers by 0.09 eV (7.4%), where the percentages are of those energies' mean size. Its outer atoms shift off their symmetric places, in patterns that lie within 0.02 eV a cell of one another. The film is taken to be this form of the crystal, though it may grow in another, or be amorphous.", "method": "Plane-wave PAW DFT in our DFT code. rev-vdW-DF2 made the structures and vibrations, from starts that learned potentials proposed, and r²SCAN+rVV10, optB88-vdW and RPBE are single points on those structures. optB88-vdW is close kin to rev-vdW-DF2, so their agreement shows little. RPBE has no dispersion, so it binds large fragments too weakly, to the slab and to each other. A star marks what is adsorbed. Energies are electronic, with no zero-point energy unless they say so. PET-MAD ran with D3 dispersion. The slab is Mo24Si60, with its lowest 48 atoms held, in a cell of 1.24 nm² by 25 Å, with a dipole correction. Its k-mesh is 2×2 shifted for structures and 3×3 for energies, which are extrapolated from a Gaussian smearing of 0.2 eV. Each energy had a search for lower electronic states. rev-vdW-DF2's also tested for a magnet, and the other methods have spin only where it found one. In a bond or a structure the slab's atoms are marked (s) and the layer's (l), and z is from the slab's highest atom under the layer alone. Atoms count as bonded within 1.22 times the sum of their covalent radii plus 0.1 Å, and hollows of different stacking aren't told apart. Wavenumbers are with the slab held still, so by the reduced mass the stretch of a bond to one of its atoms is too low, by up to about half where that atom is much the lighter. The layer is held still too, so the stretch of a heavy atom's bond to one of its light atoms can be several times too low. The layer's copies are spectators, and whatever the equation names is added to them. Every structure has that same count, which stay whole on the slab but are arranged anew, and its energy is taken against the layer alone, as its own search arranged it, which needn't be the lowest way. What is added can squeeze the spectators into the rest of a small cell, which can cost more than on a wide face at this coverage. Only a metal atom that is added, bare or in a complex, may bond to spectators, and not if one of its ligands is their like. Any other bond to one counts as another species, and so as another step. Whether such a layer would form, or last at a process's temperature, isn't tested here. Each reactant and product is at its lowest found, in a cell of its own with the whole layer. But MoO2Cl2* was sought by landing the free molecule, so a lower form may lie behind a barrier. A path may pass through such a form, and the values still count from the given one.", "the_layer_alone_in_rev-vdW-DF2": {"copies_by_their_bonds": {"H to 1 Si": 6, "H to 1 Mo and 1 Si": 3}}, "search": "The learned potential PET-MAD began 18 scans and 40 guesses with the bonds half made, tried tops in 80 further arrangements of the spectators, and refined the lowest. A further search put DFT's top on the clean face among the spectators. DFT tried only the lowest few paths, and a lower one may exist. Moves between sites, of the spectators too, are taken to be faster than the step.", "known_errors": ["Against 15 barriers of small molecules on Ru, Rh, Ir and NiAl, derived from measurements (three are those of functionals that match molecular beams, one of them RPBE), the mean absolute error was 0.41 eV (46% of the mean size) in rev-vdW-DF2, 0.50 (55%) in r²SCAN+rVV10, 0.35 (39%) in optB88-vdW and 0.16 (18%) in RPBE. On average rev-vdW-DF2 put the 7 from the gas 0.56 eV (77%) too low, the 5 splittings on the surface 0.29 eV (31%) too low and the 3 recombinations 0.28 eV (22%) too high. In rev-vdW-DF2, 29 differences between them of over 0.2 eV (0.87 on average) were 58% off, and 86% had the right sign. So rev-vdW-DF2 missed our pass mark (0.2 eV and 25%, with differences under 50% off and 85% right in sign). RPBE met it. Trends between faces are barely tested. No measured case had a halogen, a precursor or a large ligand, or was on Mo or a silicide.", "In all 26 whole reactions that were checked against tabulated enthalpies (of metal halides, carbonyls and RuO₄), all four methods put the way from the gaseous precursor to the film too far uphill, by a mean 1.6 to 1.9 eV a molecule (47% to 57% of the mean size). Their spread doesn't show this error, and how it's shared among the steps is unknown.", "That check is of clean faces. Among spectators only two values were checked, water's binding among O on Ru and CO's barrier to burning among O on Rh (with 0.44 of a layer, against the measured 0.5), and the mean absolute error was 0.18 eV (20% of the mean size) in rev-vdW-DF2, 0.33 (37%) in r²SCAN+rVV10, 0.18 (21%) in optB88-vdW and 0.27 (30%) in RPBE. These are too few for a pass.", "A lower arrangement may exist. A fragment that is no step's reactant has seldom had such a start.", "Of 161 random states and tops on covered faces, a search twice as long from another seed found one lower by over 0.1 eV for 29 (18%), by 1.12 eV at most, and only a higher one for 25. It found one for 1 of the 2 that had none.", "In 14 random cases with no spin in the narrower cells, VASP's r²SCAN+rVV10 gave the saddles' heights over their two ends within 0.008 eV of this program's on average (1.0% of their mean size), and 0.04 eV at worst."], "outcome": "The top is a saddle that was converged on DFT's forces, with a negative curvature along its mode. DFT relaxations from its two sides gave the structures before and after it. Those could stop at 0.05 eV/Å, so either may be a shelf and no true minimum.", "top_above_the_reactants_eV": {"covered": {"rev-vdW-DF2": 0.7, "r²SCAN+rVV10": 0.78, "optB88-vdW": 0.67, "RPBE": 0.66, "range": "0.12 eV, 17% of their mean size (0.11 eV without RPBE)"}, "clean": {"rev-vdW-DF2": 0.39, "r²SCAN+rVV10": 0.17, "optB88-vdW": 0.47, "RPBE": 0.52}}, "top_above_the_free_molecule_eV": {"covered": {"rev-vdW-DF2": -2.23, "r²SCAN+rVV10": -2.69, "optB88-vdW": -2.29, "RPBE": -0.32, "range": "2.37 eV, 126% of their mean size (0.46 eV without RPBE)", "signs": "agree"}, "clean": {"rev-vdW-DF2": -2.57, "r²SCAN+rVV10": -3.07, "optB88-vdW": -2.55, "RPBE": -0.88}}, "rise_of_the_top_from_the_clean_face_eV": {"rev-vdW-DF2": 0.34, "r²SCAN+rVV10": 0.39, "optB88-vdW": 0.26, "RPBE": 0.56, "range": "0.30 eV, 77% of their mean size (0.13 eV without RPBE)", "signs": "agree"}, "entrance": "PET-MAD pressed the molecule through the layer onto the slab and lifted it off in several ways, and DFT relaxed only the highest point of the lowest one or two, with the height of its centre held and springs that keep its bonds from stretching far, which can raise it. A point whose layer then moved by over 0.8 Å is passed over, so the easiest way in may be lower. It lay 1.7 Å from the slab, and at -0.50 eV against the free molecule in rev-vdW-DF2. So no clear barrier over the gas was seen, but the potential may hide one further in. The layer moved by up to 0.6 Å in that relaxation, so a point further in may lie higher.", "rates": {"about": "By transition-state theory, at kT/h over the highest in free energy of the top and the two sides, with no tunnelling, diffusion or count of equivalent paths. Where two fragments meet, a constant is per site, and is to be multiplied by both coverages. The adsorbate's atoms vibrate harmonically on a rigid slab, with imaginary modes and those under 50 cm⁻¹ raised to that, which understates the entropy of what is loosely bound. They leave out the layer's own vibrations and the entropy of its arrangements. The products apart have no energy here, so no rise to them is counted.", "°C": [200, 300, 400], "forward": {"rev-vdW-DF2_zero_point_change_to_the_top_eV": -0.03, "rev-vdW-DF2_prefactor_over_the_top_at_300_°C_per_s": "1.4e+13", "log10_rate_constant_per_s": {"rev-vdW-DF2": [5.9, 7.2, 8.1], "r²SCAN+rVV10": [5.1, 6.5, 7.6], "optB88-vdW": [6.3, 7.5, 8.4], "RPBE": [6.3, 7.6, 8.4], "range": [1.2, 1.1, 0.8], "range_without_RPBE": [1.2, 1.0, 0.8]}}, "from_the_gas": {"about": "Of an ideal gas that is trapped at every collision, and then either leaves or takes this step, on 15 sites a nm². It assumes a free way to where the path begins, which may be a ready hole in the layer, so the real chance may be orders of magnitude lower.", "collisions_per_site_and_s_at_10_Pa": [5700.0, 5200.0, 4800.0], "log10_chance_per_collision_if_the_way_in_is_free": {"rev-vdW-DF2": [0.0, 0.0, 0.0], "r²SCAN+rVV10": [0.0, 0.0, 0.0], "optB88-vdW": [0.0, 0.0, 0.0], "RPBE": [-2.9, -3.3, -3.6], "range": [2.9, 3.3, 3.6], "range_without_RPBE": [0.0, 0.0, 0.0]}}}, "in_rev-vdW-DF2": {"apart": {"MoO2Cl2*": "Mo to 2 Mo and 5 Si; Cl to 1 Si; O to 1 Mo and 1 Si; O to 2 Si"}, "along_the_path": {"before": {"eV_against_the_top_on_the_structures_mesh": -0.67, "parting_Mo1–O5_Å": 2.12, "bonded": "Mo to 2 Mo and 5 Si; Cl to 1 Si; O to 1 Mo and 1 Si; O to 2 Si"}, "top": {"eV_against_the_top_on_the_structures_mesh": 0.0, "parting_Mo1–O5_Å": 2.65, "bonded": "Mo to 2 Mo and 5 Si; Cl to 1 Si; O to 1 Mo and 1 Si; O to 2 Si"}, "after": {"eV_against_the_top_on_the_structures_mesh": -0.68, "parting_Mo1–O5_Å": 3.2, "bonded": "Mo to 2 Mo and 4 Si; Cl to 1 Si; O to 1 Mo and 1 Si; O to 1 Mo and 2 Si"}}, "at_the_top": {"bonds_to_the_slab_Å": {"Mo1–Si(s)": [2.45, 2.53, 2.6, 2.63, 3.09], "Mo1–Mo(s)": [3.06, 3.19], "Cl2–Si(s)": [2.2], "O4–Si(s)": [1.7], "O4–Mo(s)": [2.16], "O5–Si(s)": [1.72, 1.72]}, "own_bonds_Å": {"Mo1–Cl2": 2.6, "Mo1–Cl3": 2.37, "Mo1–O4": 2.09}, "bader_charge_e": -3.11, "bader_charges_e": {"Mo1": 0.96, "Cl2": -0.64, "Cl3": -0.54, "O4": -1.34, "O5": -1.55}, "work_function_eV": {"the_layer_alone": 4.85, "with_it": 5.25}, "wavenumbers_cm-1": "243i 46 83 96 138 170 175 206 279 324 350 409 485 598 649", "to_the_nearest_spectators_Å": ["O5–H(l) 2.55", "Cl3–H(l) 3.21", "Cl2–H(l) 3.42"], "structure_Å": "Mo1 0.00 0.00 0.59; Cl2 -2.01 0.71 2.08; Cl3 1.28 0.71 2.45; O4 1.28 -1.64 0.42; O5 -1.18 -2.36 0.85; Si(s) -0.03 -0.22 -1.93; Mo(s) 2.40 -0.94 -1.29; Mo(s) -0.80 2.23 -1.36; Si(s) 1.54 1.47 -0.62; Si(s) -1.73 -1.60 -0.59; Si(s) 0.37 -3.06 0.62; Si(s) -2.40 0.76 -0.09; H(l) 0.75 -3.59 1.96; H(l) 4.33 0.32 1.55; H(l) -4.21 -1.32 0.44"}}, "doubts": ["Some of these results are doubtful; see the notes after them."], "notes_on_the_results": {"doubts": ["MoO2Cl2*, with the layer, moves an atom of the slab by about 1.29 Å, so it doesn't simply lie on the face as that was cut.", "In rev-vdW-DF2 1 of 7 starts of MoO2Cl2* didn't stay as they were. The lowest of those became MoO2Cl* + Cl*, 0.62 eV above the given state, which may be short-lived.", "On PET-MAD 10 of 56 starts of MoO2Cl2* broke up, so it may split where it reaches the slab, as most of those starts put it in a ready hole in the layer. Its state is only the lowest that stayed whole.", "In rev-vdW-DF2 1 of 5 starts of MoO2Cl2* on the clean face didn't stay as they were. The lowest of those became MoOCl2* + O*, 0.07 eV below the given state, which may be short-lived.", "The top, with the layer, moves an atom of the slab by about 1.17 Å, so it doesn't simply lie on the face as that was cut."]}, "run_times": ["a search for a fragment's layers with the learned potential PET-MAD (113 atoms): 2,880 s on 16 vCPUs (AMD EPYC).", "anneals by molecular dynamics, and relaxations with a learned potential, and not DFT (93 atoms): 134 s on one shared H100.", "relaxations with a learned potential, and not DFT (93 atoms): 2 s on one shared H100.", "rev-vdW-DF2 relaxation of a slab in our DFT code, 5 runs (93 atoms): 46 to 270 s each on 16 vCPUs (AMD EPYC, Intel Xeon).", "rev-vdW-DF2 single point on a slab in our DFT code, with a search for lower electronic states, 4 runs (93 to 98 atoms): 22 to 321 s each on 16 vCPUs (AMD EPYC).", "a search for a fragment's poses with the learned potential PET-MAD (89 atoms): 1,492 s on 16 vCPUs (AMD EPYC).", "a search for a step's saddles with the learned potential PET-MAD, 3 runs (89 to 98 atoms): 1,052 to 2,072 s each on 16 vCPUs (AMD EPYC, Intel Xeon).", "a search for a fragment's poses among spectators with the learned potential PET-MAD (98 atoms): 981 s on 16 vCPUs (Intel Xeon).", "rev-vdW-DF2 search for a saddle and its ends in our DFT code, with the learned potential PET-MAD choosing the steps, 2 runs (98 atoms): 153 to 404 s each on 16 vCPUs (AMD EPYC).", "r²SCAN+rVV10 single point on a slab in our DFT code, with a search for lower electronic states, 2 runs (93 to 98 atoms): 157 to 217 s each on 16 vCPUs (AMD EPYC, Intel Xeon).", "optB88-vdW single point on a slab in our DFT code, with a search for lower electronic states, 2 runs (93 to 98 atoms): 42 to 61 s each on 16 vCPUs (AMD EPYC).", "RPBE single point on a slab in our DFT code, with a search for lower electronic states, 2 runs (93 to 98 atoms): 32 to 64 s each on 16 vCPUs (AMD EPYC).", "rev-vdW-DF2 force constants of an adsorbate by finite differences in our DFT code (98 atoms): 654 s on 16 vCPUs (Intel Xeon)."]}